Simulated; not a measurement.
{"formula": "Mg2Ge", "space_group": "Fm-3m", "property": "band gap", "method": {"name": "HSE06, without phonons or spin–orbit coupling, but for the values that name the coupling", "program": "dft"}, "notes": ["In our tests on 16 gaps under 4 eV, HSE06 with the coupling was 0.2 eV narrower than measured on average, and it can be 1 eV narrower in an ionic crystal."], "structure": {"cell": {"a": 6.367}, "sites": [["Mg", "8c", 0.25, 0.25, 0.25], ["Ge", "4a", 0, 0, 0]], "relaxed_in": "r²SCAN", "starting_structure": "a measured one from the Crystallography Open Database"}, "values": {"band_gap_eV": 0.51, "gap_type": "indirect", "valence_top_at": "Γ", "conduction_bottom_at": "X", "least_direct_gap_eV": 1.75, "least_direct_gap_at": "Γ", "band_gap_with_spin_orbit_eV": 0.44}, "measured": ["The measured band gap is 0.57 eV, an indirect gap, extrapolated to 0 K, by optical absorption, on a single crystal, taken here to be of the form with space group Fm-3m (Lott and Lynch, Physical Review, 1966).", "A measured gap includes the effects of vibrations and of spin–orbit coupling, which usually narrow it, and an optical one is lower again by the exciton's binding. Where the gap is indirect, a value that isn't said to be direct or indirect may be the lowest direct gap.", "Measured: band gap 0.54 eV (polycrystal).", "Measured: band gap 0.57 eV (optical indirect gap).", "Measured: band gap 0.54 eV (antifluorite, 298 K, indirect).", "Measured: smallest direct gap 1.64 eV.", "Measured: smallest direct gap 1.64 eV (antifluorite, E0 transition at k = 0, tentative assignment, electroreflectance)."], "ground_state": {"method": "r²SCAN", "program": "dft", "energy_above_hull_meV_per_atom": 0, "band_gap_eV": 0.44, "magnetic_order": "none"}, "notes_on_the_results": {"notes": ["The gap with spin–orbit coupling is HSE06's, less the 0.07 eV that the coupling takes from the gap in r²SCAN on this structure."], "on_the_method": {"known_error": "In our tests on 27 semiconductors to which it gave under 1 eV, HSE06 missed the measured gap by 0.2 eV on average."}}, "run_times": {"this_property": ["HSE06 single point with band energies (3 atoms, 6×6×6 k-mesh, bands at 1 k-point): 8 s on 16 vCPUs (Intel Xeon).", "r²SCAN+SOC single point with band energies (3 atoms, 6×6×6 k-mesh, with a search for the band edges): 14 s on 4 vCPUs (Intel Xeon).", "Together these used 3.1 vCPU-minutes.", "Of these, the runs added for a study of the band edges with spin–orbit coupling used 56 vCPU-seconds."]}}